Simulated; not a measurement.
{"formula": "C10H4Cl4N2O2", "space_group": "C2/c", "property": "relaxed structure and formation energy", "method": {"name": "r²SCAN+rVV10", "program": "dft", "known_error": "On molecular and organic crystals with hydrogen in our tests, none with a Hubbard U, it put 14 formation energies 0.1 eV per atom below their measured enthalpies, and made volumes 5% too small, on average. Its competing phases and elements may have used any of our builds. Put on one zero, their energies agreed within 0.13 meV per atom in nine of ten, but about one magnetic run in fifty ended in another state."}, "notes": ["The hull is built from a list of measured and predicted phases of these elements, in the same method. Most of those were relaxed by a learned potential and then loosely by DFT, which in a few left the potential's cell as it was.", "The cohesive energy is relative to free atoms, and not to free molecules.", "An organic compound can lie far above the hull and still keep, since its bonds change only over high barriers.", "The groups are judged by their atoms' distances, and leave out bonds to metals.", "A label such as C1 counts that element's sites, in the structure's order.", "The formation energy is relative to graphite, H₂ molecules, O₂ molecules, N₂ molecules and Cl₂ molecules.", "Our list of phases has no other structure of this formula, so none was compared.", "In a crystal of molecules, the gap in r²SCAN+rVV10 was typically 35 to 45% narrower than by G₀W₀ in our tests."], "structure": {"cell": {"a": 17.61, "b": 4.193, "c": 17.378, "beta": 116.38}, "sites": [["C", "8f", 0.0204, 0.1521, 0.4356], ["C", "8f", 0.0562, 0.1872, 0.0614], ["C", "8f", 0.0777, 0.0431, 0.0005], ["C", "8f", 0.1826, 0.3224, 0.0838], ["C", "8f", 0.2358, 0.0122, 0.8714], ["H", "8f", 0.2037, 0.0078, 0.9123], ["H", "8f", 0.2435, 0.2258, 0.3511], ["O", "8f", 0.1236, 0.3666, 0.1141], ["N", "8f", 0.159, 0.1348, 0.0179], ["Cl", "8f", 0.0429, 0.3282, 0.3596], ["Cl", "8f", 0.1683, 0.2233, 0.7741]], "relaxed_in": "r²SCAN+rVV10", "before_relaxation": {"source": "a measured one from the Crystallography Open Database", "space_group": "C2/c", "cell": {"a": 17.767, "b": 4.319, "c": 17.551, "beta": 117.52}, "sites": [["C", "8f", 0.0193, 0.1507, 0.4367], ["C", "8f", 0.057, 0.1832, 0.0609], ["C", "8f", 0.0769, 0.0403, 0.0009], ["C", "8f", 0.1831, 0.3113, 0.0839], ["C", "8f", 0.2343, 0.0278, 0.8712], ["H", "8f", 0.2071, 0.0162, 0.9092], ["H", "8f", 0.2434, 0.1861, 0.3568], ["O", "8f", 0.1253, 0.3593, 0.114], ["N", "8f", 0.159, 0.1278, 0.0185], ["Cl", "8f", 0.0405, 0.3275, 0.3615], ["Cl", "8f", 0.1667, 0.2313, 0.775]]}}, "values": {"formation_energy_eV_per_atom": -0.191, "energy_above_hull_meV_per_atom": 247, "cohesive_energy_eV_per_atom": 5.05, "band_gap_eV": 2.87, "gap_is_direct": false, "least_direct_gap_eV": 2.97, "density_g_per_cm3": 1.88, "volume_Å3_per_atom": 13.06, "magnetic_order": "none", "covalent_groups_of_non_metals_per_formula_unit": {"C10H4Cl4N2O2": 1}, "dimensions_of_bonding": 0, "is_polar": false, "nearest_neighbours_Å": {"C–H": 1.09, "C–N": 1.3, "C–O": 1.36, "C–C": 1.38, "C–Cl": 1.71}, "neighbours": {"C1": "2 C at 1.38 and 1.40 Å (114° apart) and 1 Cl at 1.71 Å", "C2": "1 O at 1.36 Å and 2 C at 1.38 and 1.41 Å", "C3": "1 N at 1.38 Å and 2 C at 1.40 and 1.41 Å", "C4": "1 N at 1.30 Å, 1 O at 1.37 Å and 1 C at 1.47 Å", "C5": "2 H at 1.09 Å (112° apart), 1 C at 1.47 Å and 1 Cl at 1.81 Å (C–C–Cl 110°)", "H1 and H2": "1 C at 1.09 Å", "O": "2 C at 1.36 and 1.37 Å (104° apart)", "N": "2 C at 1.30 and 1.38 Å (105° apart)", "Cl1 and Cl2": "1 C at 1.71 to 1.81 Å"}, "lowest_mixture_of_other_formulas": [{"formula": "C", "share_of_atoms": 0.364}, {"formula": "NH4Cl", "space_group": "P-43m", "share_of_atoms": 0.273, "formation_energy_eV_per_atom": -0.706, "structure_is_from": "the Materials Project"}, {"formula": "C2Cl6", "space_group": "Pnma", "share_of_atoms": 0.182, "formation_energy_eV_per_atom": -0.301, "structure_is_from": "the Materials Project"}, {"formula": "CO2", "space_group": "Pa-3", "share_of_atoms": 0.136, "formation_energy_eV_per_atom": -1.384, "structure_is_from": "the Materials Project"}, {"formula": "N2", "space_group": "P4_2/mnm", "share_of_atoms": 0.045, "formation_energy_eV_per_atom": -0.047, "structure_is_from": "the Materials Project"}], "energy_above_that_mixture_meV_per_atom": 247}, "measured": ["Measured at 173 K: a = 17.767 Å, b = 4.319 Å, c = 17.551 Å and β = 117.52° (Journal of Organic Chemistry, 2011; COD 4026678). The relaxed volume is 3.8% smaller. In the measured cell, the relaxed fractional coordinates put every atom but H within 0.08 Å of its measured place, and every H within 0.20 Å. A measured place of H is often rough, above all where it was found with X-rays, which hardly see H and put it too near the atom that it is bonded to.", "Measured: volume 13.57 Å³/atom (173 K, diffraction)."], "notes_on_the_results": {"notes": ["DFT reaches this structure both by itself and after a learned potential has taken the relaxation's first steps. No distortion of lower symmetry was looked for, except any that an order of spins or orbitals brings, so the crystal may be unstable against one.", "The strongest bonds, judged by their lengths, form separate C₁₀H₄O₂N₂Cl₄ groups, and the shortest contact between those is H–N at 2.36 Å. Between atoms other than H it is O–Cl at 3.06 Å.", "No moments survive from a start with parallel spins.", "The band gap is indirect, from the zone-boundary point k = (0.5, 0.5, 0) to a point near k = (0.67, 0, −0.33). The least direct gap lies at Γ. Here k is in the reciprocal axes of the conventional cell."]}, "run_times": {"relaxation_and_ground_state": ["The learned potential PET-MAD, first guess at the structure, which DFT may not use (44 atoms): 36 s on 4 vCPUs (AMD EPYC).", "r²SCAN+rVV10 single point, 2 runs (44 atoms, 24 k-points, spin-polarised): 10 to 12 s each on 16 vCPUs (AMD EPYC).", "r²SCAN+rVV10 relaxation, 4 runs (44 atoms): from 11 s (24 k-points, 2 steps) to 23 s (24 k-points, 13 steps) on 16 vCPUs (AMD EPYC), summing to 65 s.", "r²SCAN+rVV10 single point with band energies, 2 runs (44 atoms, 24 k-points): 13 s (bands at 38 k-points) and 18 s (bands at 63 k-points) on 16 vCPUs (AMD EPYC).", "Together these used 34 vCPU-minutes."]}}